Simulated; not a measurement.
{"formula": "C7H8MnN4O3", "space_group": "P-1", "property": "band gap and magnetic moments under pressure", "method": {"name": "r²SCAN+rVV10, from cells of slightly less and more volume with the shape and atoms relaxed, at 0 K", "program": "dft", "known_error": "In our tests of r²SCAN on nine mostly stiff crystals without moments, the gap's dE/d ln V was on average 1.0 eV from the measured one and its dE/dP 7 meV per GPa, though a soft crystal's error per GPa can be many times that, and those tests say nothing of a magnet's slopes."}, "notes": ["Its molecules, chains or layers are only weakly bound to one another, so the modulus, and any slope per GPa, is rough.", "The remaining notes are on the crystal's structure and ground state.", "r²SCAN makes azides too stable beside N₂. So an azide can seem stable though the real one would release energy by giving off N₂.", "Without a U, the gap in r²SCAN+rVV10 of a compound with moments on an open d shell can be several times too narrow.", "r²SCAN+rVV10 can choose the wrong magnetic order, or give one to a crystal that really has none."], "caution": "Some of these results are doubtful; see the notes after them.", "values": {"gap_slope_with_pressure_meV_per_GPa": null, "gap_slope_with_log_volume_eV": null, "least_direct_gap_slope_with_log_volume_eV": 2.05, "log_moment_slope_with_log_volume": 0.06, "hydrostatic_bulk_modulus_GPa": 26.3}, "structure": {"cell": {"a": 7.264, "b": 7.43, "c": 9.395, "alpha": 82.42, "beta": 72.81, "gamma": 62.15}, "sites": [["Mn", "1a", 0, 0, 0], ["Mn", "1e", 0.5, 0.5, 0], ["C", "2i", 0.0982, 0.7349, 0.5462], ["C", "2i", 0.1114, 0.688, 0.4051], ["C", "2i", 0.2094, 0.647, 0.7817], ["C", "2i", 0.216, 0.5863, 0.6357], ["C", "2i", 0.2451, 0.4895, 0.3496], ["C", "2i", 0.3472, 0.3879, 0.5802], ["C", "2i", 0.3625, 0.3396, 0.4384], ["O", "2i", 0.1336, 0.8353, 0.8052], ["O", "2i", 0.1508, 0.2067, 0.8848], ["O", "2i", 0.2809, 0.5105, 0.8771], ["N", "2i", 0.2636, 0.4433, 0.2033], ["N", "2i", 0.3039, 0.818, 0.0636], ["N", "2i", 0.3497, 0.9087, 0.1312], ["N", "2i", 0.3909, 0.9998, 0.1972], ["H", "2i", -0.0062, 0.8878, 0.5902], ["H", "2i", 0.0164, 0.8034, 0.3376], ["H", "2i", 0.1256, 0.5394, 0.1737], ["H", "2i", 0.1736, 0.3203, 0.9044], ["H", "2i", 0.2966, 0.1122, 0.8312], ["H", "2i", 0.2943, 0.2956, 0.1947], ["H", "2i", 0.4453, 0.2725, 0.6456], ["H", "2i", 0.4675, 0.186, 0.3951]], "relaxed_in": "r²SCAN+rVV10", "starting_structure": "a measured one from the Crystallography Open Database"}, "ground_state": {"method": "r²SCAN+rVV10", "program": "dft", "energy_above_hull_meV_per_atom": 212, "band_gap_eV": 2.08, "magnetic_order": "ferrimagnetic"}, "notes_on_the_results": {"notes": ["With 2% less and more volume (steps of 0.02 in ln V), and the shape and atoms relaxed, in the same magnetic order, the pressure changes by +0.56 and −0.49 GPa, which is a bulk modulus of 26.3 GPa. Each 1% of volume changes a by 0.47%, b by 0.34% and c by 0.10%, and the angles too.", "The r²SCAN+rVV10 gap changes by −63 meV when squeezed and by +35 meV when stretched. Those make no single slope. The squeezed side alone gives a dE/d ln V of 3.16 eV and the stretched side 1.74, and neither counts as a result.", "The least direct gap changes by −41 meV when squeezed and by +41 meV when stretched, so its dE/d ln V is 2.05 eV and its dE/dP is −77.9 meV per GPa.", "The integral of the spin density's size, which is 0.21 μB per atom, changes by −0.12% when squeezed and by +0.11% when stretched, so d ln m/d ln V is 0.06.", "The remaining notes are on the crystal's structure and ground state.", "Its volume ends 6% smaller than in the measured structure from which it began. The calculation leaves out thermal and zero-point expansion."]}, "run_times": {"this_property": ["r²SCAN+rVV10 relaxation in a fixed cell, 11 runs (46 atoms, 100 k-points, spin-polarised): from 68 s (4 steps) to 2.4 min (9 steps) on 16 vCPUs (AMD EPYC), summing to 19 min.", "r²SCAN+rVV10 single point with band energies, 3 runs (46 atoms, 100 k-points, bands at 56 k-points, spin-polarised): 41 to 50 s each on 16 vCPUs (AMD EPYC), summing to 2.3 min.", "Together these used 5.7 vCPU-hours."]}}